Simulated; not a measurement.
{"formula": "SrMn3(BO3)4", "space_group": "C2", "property": "magnetic ground state among collinear orders", "method": {"name": "r²SCAN+U (U = 1.7 eV on Mn)", "program": "dft", "known_error": "On oxides and halides with a U in our tests, it told rightly whether a magnet has a net moment or is an antiferromagnet in 158 of 184, missed measured ordered moments by 0.3 μB on average, and gave an order to 10 of 11 that really have none. Its competing phases and elements may have used one too. Put on one zero, their energies agreed within 0.13 meV per atom in nine of ten, but about one magnetic run in fifty ended in another state."}, "notes": ["The moments are spins alone, and a site's is that within a sphere whose radius is about 0.4 of its atom's shortest bond.", "A label such as Mn1 counts that element's sites, in the structure's order.", "In our tests on oxides, the gap in r²SCAN with a U missed measured ones by 0.5 eV on average, and was about as often too wide as too narrow.", "With a U, an order of the d orbitals can distort a crystal far more than it really does."], "caution": "Some of these results are doubtful; see the notes after them.", "structure": {"cell": {"a": 7.526, "b": 9.411, "c": 6.137, "beta": 112.63}, "sites": [["Sr", "2a", 0, 0, 0], ["Mn", "2a", 0, 0.4336, 0], ["Mn", "4c", 0.2196, 0.7619, 0.5458], ["B", "2b", 0, 0.0449, 0.5], ["B", "2b", 0, 0.4831, 0.5], ["B", "4c", 0.2174, 0.7124, 0.0582], ["O", "2b", 0, 0.6274, 0.5], ["O", "2b", 0, 0.8955, 0.5], ["O", "4c", 0.0615, 0.4093, 0.3455], ["O", "4c", 0.1099, 0.1097, 0.3986], ["O", "4c", 0.1747, 0.7898, 0.216], ["O", "4c", 0.1915, 0.5682, 0.0273], ["O", "4c", 0.198, 0.2792, 0.083]], "relaxed_in": "r²SCAN+U (U = 1.7 eV on Mn)", "starting_structure": "a calculated one from the Alexandria database"}, "values": {"magnetic_order": "ferromagnetic", "kind_of_order_is_decided_in_this_method": true, "net_moment_μB_per_formula_unit": 11.0, "magnetisation_T": 0.64, "site_moments_μB": {"Mn1": 2.99, "Mn2": 3.25, "O2": -0.06, "O7": -0.04, "O1": 0.04}, "list_of_orders": [{"order": "parallel spins", "energy_meV_per_magnetic_atom": 0}, {"order": "spins opposed in none of the Mn–Mn pairs at 3.19 Å and 2/3 at 4.41 Å", "energy_meV_per_magnetic_atom": 16.1}, {"order": "spins opposed in 1/6 of the Mn–Mn pairs at 3.19 Å and 1/6 at 4.41 Å", "energy_meV_per_magnetic_atom": 22}, {"order": "spins opposed in 1/3 of the Mn–Mn pairs at 3.19 Å and 1/3 at 4.41 Å", "energy_meV_per_magnetic_atom": 35}, {"order": "spins opposed in all of the Mn–Mn pairs at 3.19 Å and 1/3 at 4.41 Å", "energy_meV_per_magnetic_atom": 118}]}, "ground_state": {"method": "r²SCAN+U", "program": "dft", "energy_above_hull_meV_per_atom": 62}, "notes_on_the_results": {"notes": ["By their coarse meshes of k-points, the list's energies can be several meV off.", "The crystal's relaxation began in space group R32 with 20 atoms in the primitive cell, and didn't keep that symmetry.", "This is the lowest state found from ten collinear starts. The list's distances and energies, per Mn, are from rougher runs with fewer k-points, on the structure to which parallel spins first relaxed. With the two compared states relaxed and with the full k-points, the best other state (spins opposed in 1/3 of the pairs at 3.19 Å and all at 4.41 Å) lies 6.1 meV per Mn higher. The gap depends on the magnetic order: on the k-points of the final runs in r²SCAN+U, an order with opposed spins at +6.1 meV per Mn has a gap of about 0.4 eV, where the given order has none. The list leaves out further states, from +36 up.", "Parallel spins gain 9.0 meV per Mn by a distortion that changes the crystal's symmetry, to which an opposed order led, and the comparison allows for that.", "The electrons with a U may settle in several states, and this is the lowest that a search found in this cell. The orbitals with a U have less symmetry than the starting structure, and the atoms were free to follow."]}}